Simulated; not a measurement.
{"formula": "Sr3Co2RuO9", "space_group": "P1", "property": "band gap", "method": {"name": "HSE06, without phonons or spin–orbit coupling", "program": "dft", "known_error": "In our tests on 44 magnetic insulators of 3d metals, HSE06 missed the measured gap, mostly an edge of absorption, by 0.7 eV on average, and was usually too wide."}, "notes": ["The least direct gap is taken within one spin.", "An atomic sphere holds only a third to three quarters of a 4d or 5d ion's spin.", "Coordinates of k are in the reciprocal axes of the conventional cell.", "The remaining notes are on the crystal's structure and ground state.", "r²SCAN+U can choose the wrong magnetic order, or give one to a crystal that really has none.", "With a U, an order of the d orbitals can distort a crystal far more than it really does."], "caution": "Some of these results are doubtful; see the notes after them.", "structure": {"cell": {"a": 5.495, "b": 5.537, "c": 6.772, "alpha": 89.12, "beta": 89.86, "gamma": 60.43}, "sites": [["Sr", "1a", 0, 0, 0], ["Sr", "1a", 0.3305, 0.3374, 0.6528], ["Sr", "1a", 0.663, 0.6672, 0.3269], ["Co", "1a", 0.3326, 0.3336, 0.1755], ["Co", "1a", 0.9978, 0.0001, 0.4798], ["Ru", "1a", 0.669, 0.6702, 0.8269], ["O", "1a", 0.0054, 0.4955, 0.9828], ["O", "1a", 0.1405, 0.1714, 0.3241], ["O", "1a", 0.1518, 0.6654, 0.3253], ["O", "1a", 0.3468, 0.8389, 0.6606], ["O", "1a", 0.5051, 0.9897, 0.9883], ["O", "1a", 0.5071, 0.505, 0.9888], ["O", "1a", 0.6491, 0.1584, 0.3239], ["O", "1a", 0.8232, 0.3566, 0.6593], ["O", "1a", 0.8388, 0.8448, 0.6704]], "relaxed_in": "r²SCAN+U (U = 2.3 eV on Co)", "starting_structure": "a calculated one from the Alexandria database"}, "values": {"band_gap_eV": 0.8, "gap_type": "indirect", "valence_top_at": "zone-boundary point k = (0, 0.5, 0.5)", "conduction_bottom_at": "Γ", "least_direct_gap_eV": 0.93, "least_direct_gap_at": "zone-boundary point k = (0.5, 0.5, 0)", "sizes_of_the_largest_moments_within_atomic_spheres_μB": {"Co": 2.92, "Ru": 1.04, "O": 0.2}}, "ground_state": {"method": "r²SCAN+U", "program": "dft", "energy_above_hull_meV_per_atom": 26, "band_gap_eV": 0.0, "magnetic_order": "ferrimagnetic", "kind_of_order_is_decided_in_this_method": false}, "notes_on_the_results": {"notes": ["Both edges belong to the majority spin.", "HSE06 can hold up moments and open a false gap in a compound of a 4d or 5d metal that is really a metal, as many ruthenates and molybdates are.", "The structure was relaxed as a metal's, since r²SCAN+U leaves it no gap.", "The remaining notes are on the crystal's structure and ground state.", "The crystal's structure is within 0.1 Å of space group C2.", "The crystal's relaxation began in space group P-3m1 with 15 atoms in the primitive cell, and didn't keep that symmetry.", "The magnetic order is undecided, since the lowest states are too close to rank with confidence.", "The ground state's Fermi level lies about 0.2 eV below a gap of about 0.4 eV, with 1 hole between them for every 15 atoms.", "The crystal comes out as a metal with its U, which suits insulators: a U favours moments, and an order of charges or orbitals that would open a gap can be missed.", "The ground state leaves out spin–orbit coupling, which is strong on Ru, and can change or remove the moments, and with them the order and any gap."]}, "run_times": {"this_property": ["HSE06 single point with band energies, 3 runs (15 atoms, 90 k-points, spin-polarised): from 3.6 min to 4.5 min (both of those: bands at 16 k-points) on 16 vCPUs (AMD EPYC), summing to 12 min.", "PBEsol+U single point, 6 runs (15 atoms, 18 k-points, spin-polarised): 10 to 17 s each on 4 vCPUs (AMD EPYC), summing to 79 s.", "PBEsol+U search for the lowest filling of the orbitals (15 atoms, 18 k-points, spin-polarised, light settings): 83 s on 4 vCPUs (AMD EPYC).", "Together these used 3.5 vCPU-hours."]}}